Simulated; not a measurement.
{"formula": "Sr3PdAs4", "space_group": "Immm", "property": "plasma frequency and Fermi velocity", "method": {"name": "r²SCAN+rVV10", "program": "The DFT code and BoltzTraP2 26.3.1", "known_error": "In our tests on 28 metals, its plasma frequencies missed the measured ones by 13% in the median and were mostly too high, most of all in the magnets Fe and FeSn, at 1.7 and 2.6 times the measured."}, "notes": ["BoltzTraP2 interpolated the bands from 408 irreducible k-points. The sums over the Fermi surface are at 300 K, without spin–orbit coupling. The plasma frequency is Drude's, unscreened. All electrons are taken to have one mean free path λ, which isn't calculated. Correlations that make electrons heavier are left out."], "values": {"plasma_frequency_eV": 1.6, "rms_fermi_velocity_1e5_m_per_s": 3.8, "resistivity_times_mean_free_path_1e-16_ohm_m2": 80.2, "lowest_plasma_frequency_eV": 0.91, "highest_plasma_frequency_eV": 2.22, "resistivity_times_mean_free_path_along_best_axis_1e-16_ohm_m2": 49.1, "resistivity_times_mean_free_path_along_worst_axis_1e-16_ohm_m2": 199}, "structure": {"cell": {"a": 4.752, "b": 5.812, "c": 15.572}, "sites": [["Sr", "2a", 0, 0, 0], ["Sr", "4j", 0.5, 0, 0.3089], ["Pd", "2c", 0.5, 0.5, 0], ["As", "8l", 0, 0.2859, 0.3801]], "relaxed_in": "r²SCAN+rVV10", "starting_structure": "a calculated one from the Alexandria database"}, "ground_state": {"method": "r²SCAN+rVV10", "program": "dft", "energy_above_hull_meV_per_atom": 50, "magnetic_order": "none"}, "notes_on_the_results": {"notes": ["The plasma frequency is 2.22 eV along b, 1.38 along a and 0.91 along c, with a root mean square of 1.60. On their own k-mesh, these sums have 0.18 states per eV and atom at the Fermi level.", "The resistivity times λ is 49.1 × 10⁻¹⁶ Ω m² along b, 83.3 along a and 199 along c, with a harmonic mean of 80.2."]}, "run_times": {"this_property": ["r²SCAN+rVV10 single point with band energies, 5 runs (8 atoms, 240 k-points): from 9 s (bands at 65 k-points) to 14 s (bands at 320 k-points) on 16 vCPUs (AMD EPYC), summing to 59 s.", "BoltzTraP2, band interpolation and Boltzmann transport, 3 runs (8 atoms): from 2 s (3 bands, 65 irreducible k-points) to 3 s (3 bands, 192 irreducible k-points) on 4 vCPUs (AMD EPYC), summing to 7 s.", "Together these used 16 vCPU-minutes."]}}